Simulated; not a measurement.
{"formula": "W2CrAl", "space_group": "Immm", "property": "magnetic moments under pressure", "method": {"name": "r²SCAN, from cells of slightly less and more volume with the shape and atoms relaxed, at 0 K", "program": "dft", "known_error": "In our tests of r²SCAN on three strongly magnetic metals, the net moment's fall with pressure was within 12% of the measured one in two of them, but three times too small in YFe₂, and in 29 crystals whose d ln m/d ln V was 1 or more, another meta-GGA found no magnetic order in half, and typically differed by a factor of two in the rest."}, "notes": ["The values leave out spin–orbit coupling.", "The remaining notes are on the crystal's structure and ground state.", "r²SCAN puts the magnetic metals Cr, Fe and Co too low in energy beside many of their compounds, so one that has been made can seem unstable, most of all where that element is among its competing phases.", "r²SCAN can give a metal moments that are too large, or that the real one lacks, and can choose the wrong order."], "structure": {"cell": {"a": 3.144, "b": 4.322, "c": 8.655}, "sites": [["W", "4i", 0, 0, 0.2412], ["Cr", "2b", 0, 0.5, 0.5], ["Al", "2d", 0.5, 0, 0.5]], "relaxed_in": "r²SCAN", "starting_structure": "a calculated one from the Alexandria database"}, "values": {"log_moment_slope_with_log_volume": 2.97, "hydrostatic_bulk_modulus_GPa": 215}, "ground_state": {"method": "r²SCAN", "program": "dft", "energy_above_hull_meV_per_atom": 104, "magnetic_order": "antiferromagnetic"}, "notes_on_the_results": {"notes": ["With 2% less and more volume (steps of 0.02 in ln V), and the shape and atoms relaxed, in the same magnetic order, the pressure changes by +4.50 and −4.12 GPa, which is a bulk modulus of 215 GPa. Each 1% of volume changes a by 0.36%, b by 0.30% and c by 0.34%.", "The integral of the spin density's size, which is 0.76 μB per atom, changes by −5.83% when squeezed and by +6.06% when stretched, so d ln m/d ln V is 2.97."]}, "run_times": {"this_property": ["r²SCAN relaxation in a fixed cell, 6 runs (8 atoms, 704 k-points, spin-polarised): from 10 s (1 step) to 21 s (2 steps) on 16 vCPUs, summing to 90 s."]}}